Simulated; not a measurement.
{"formula": "C", "crystal": "diamond", "space_group": "Fd-3m", "property": "how much a point defect lowers the lattice thermal conductivity", "of": {"defect": "Sn on C's site", "site": "8a (0.125, 0.125, 0.125)", "charge": 1, "unpaired_electrons": 1, "masses_amu": {"Sn": 118.7, "C": 12.0}, "1e20_per_cm3_as_percent_of_the_atoms": 0.056}, "method": {"programs": "VASP 6.6.1, with our own scripts for the relaxations and force constants", "steps": ["The defect's spin and starting structure were taken from a separate search of ours in VASP, among several structures.", "The aim was to relax it in r²SCAN in supercells of 64 and 216 sites, and in HSE06 and PBEsol in 64, in a uniform background charge, and to take its force constants from moving the nearby atoms by ±0.02 Å, for its scattering of phonons. The runs have a cutoff of 420 eV and one k-point, away from Γ, but for r²SCAN's relaxation in the small supercell, which has 4 symmetric ones."], "sites_in_the_supercells": {"small": 64, "large": 216}}, "no_result": "Relaxed in r²SCAN, in the small supercell with 4 symmetric k-points, its highest filled level lies only 0.09 eV below the lowest empty one of that spin. Its vibrations would then mix those levels, which force constants don't describe.", "structure": {"host": {"cell_in_Å": {"r²SCAN": {"a": 3.561}, "HSE06": {"a": 3.543}, "PBEsol": {"a": 3.555}}, "sites_in_r²SCAN": [["C", "8a", 0.125, 0.125, 0.125]], "origin_choice": 2, "starting_structure": "a measured one from the Crystallography Open Database"}}, "notes": ["VASP prints its BRMIX warning once in a charged cell's first, rough run, since that starts from neutral atoms' density. That one is harmless."], "run_times": ["r²SCAN relaxation in VASP (64 atoms): 285 s on 32 vCPUs (AMD EPYC)."]}